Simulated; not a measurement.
{"formula": "InGaO3", "space_group": "P6_3/mmc", "property": "the gap in a hybrid whose share of exact exchange follows the crystal's screening", "method": {"name": "a dielectric-dependent hybrid, starting from the crystal as relaxed in r²SCAN", "program": "dft", "run_in": "DD-r²SCANH with spin–orbit coupling", "in_general": "DD-r²SCANH is r²SCAN with a share 1/ε∞ of exact exchange at every range. Elements beyond Ni bring spin–orbit coupling, except beside some lanthanides. Zero-point motion, narrowing wide gaps by up to 1 eV, is omitted. Allowing for both, over 39 solids (Riemelmoser et al., 2026, Nat. Commun. 17, 8323) its mean error was 0.1 eV for gaps under 4.5 eV and 0.4 above. HSE06 rivals it only below 2 eV. The DFT code gives the permittivity and the levels, and our own scripts find the band edges among them.", "caveats": ["This hybrid has no fitted number, but its authors chose r²SCAN as its base by agreement with measured band gaps, and this crystal may have been among those compared."]}, "notes": ["The DFT code calculated the crystal as relaxed in r²SCAN, with no atom moved, in the dielectric-dependent hybrid DD-r²SCANH, which here is r²SCAN with 24.4% exact exchange at every range."], "values": {"band_gap_by_DD-r²SCANH_in_eV": 4.34, "excess_of_the_least_direct_gap_over_the_band_gap_by_DD-r²SCANH_in_eV": 0.22, "electronic_permittivity_by_r²SCAN": 4.09}, "structure": {"cell": {"a": 3.321, "c": 12.045}, "sites": [["In", "2a", 0, 0, 0], ["Ga", "2c", "1/3", "2/3", 0.25], ["O", "2b", 0, 0, 0.25], ["O", "4f", "1/3", "2/3", 0.0875]], "relaxed_in": "r²SCAN", "starting_structure": "a measured one from the Crystallography Open Database"}, "notes_on_the_results": {"notes": ["That share is the inverse of the electronic permittivity, which by perturbation theory in r²SCAN is 4.09, the mean of the principal values 4.05, 4.11 and 4.11.", "Band gap in DD-r²SCANH, with spin–orbit coupling: 4.34 eV, indirect, from a point near k = (0.25, 0, 0) to Γ. The least direct gap is 4.56 eV, at Γ. Without the coupling the band gap is the same. Here k is in the reciprocal axes of the conventional cell."]}, "run_times": {"this_calculation": ["r²SCAN DFPT permittivity and Born charges with their ground state (10 atoms, 192 k-points, 192-point k-mesh for the density and further k-points of its own for the field's response): 15 s on 16 vCPUs (AMD EPYC).", "r²SCAN-based global hybrid single point with band energies (10 atoms, 98 k-points, bands at 5 k-points): 54 s on 16 vCPUs (AMD EPYC).", "r²SCAN+SOC single point with band energies (10 atoms, 72 k-points, with a search for the band edges over many further k-points): 6 s on 16 vCPUs (AMD EPYC).", "r²SCAN-based global hybrid+SOC single point with band energies (10 atoms, 98 k-points, bands at 1 k-point): 1.9 min on 16 vCPUs (AMD EPYC).", "Together these used 51 vCPU-minutes."]}}